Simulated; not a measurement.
{"fragment": "RhCl(CO)2", "formula": "RhC2O2Cl", "covered_by": "H*, 12 in the cell, or 11.2 a nm²", "face": "Rh(211)", "about": "Part of a network of reactions for the thermal atomic layer deposition of Rh on itself. The slab was cut from the crystal at rev-vdW-DF2's lattice (a = 3.811 Å), and is 8.4 Å thick, with its lowest 50% of atoms held. It has (111) terraces three atoms wide, between (100) steps. In rev-vdW-DF2's tests of this slab with Cl, CO and an adatom, a finer k-mesh than the energies' moved an energy of adsorption by up to 0.02 eV (1.3%), a wider cell (where the site was the same) by 0.006 eV (0.4%), and more held layers by 0.03 eV (1.7%), where the percentages are of those energies' mean size. The clean slab has no moment in rev-vdW-DF2, but r²SCAN+rVV10 has a magnetic state that is 2 meV an atom lower, which isn't used.", "method": "Plane-wave PAW DFT in our DFT code. rev-vdW-DF2 made the structures and vibrations, from starts that learned potentials proposed, and r²SCAN+rVV10, optB88-vdW and RPBE are single points on those structures. optB88-vdW is close kin to rev-vdW-DF2, so their agreement shows little. RPBE has no dispersion, so it binds large fragments too weakly, to the slab and to each other. A star marks what is adsorbed. Energies are electronic, with no zero-point energy unless they say so. PET-MAD ran with D3 dispersion. The slab is Rh72, with its lowest 36 atoms held, in a cell of 1.07 nm² by 25 Å, with a dipole correction. Its k-mesh is 2×2 shifted for structures and 3×3 for energies, which are extrapolated from a Gaussian smearing of 0.2 eV. Each energy had a search for lower electronic states. rev-vdW-DF2's also tested for a magnet, and the other methods have spin only where it found one. In a bond or a structure the slab's atoms are marked (s) and the layer's (l), and z is from the slab's highest atom under the layer alone. Atoms count as bonded within 1.22 times the sum of their covalent radii plus 0.1 Å, and hollows of different stacking aren't told apart. Wavenumbers are with the slab held still, so by the reduced mass the stretch of a bond to one of its atoms is too low, by up to about half where that atom is much the lighter. The layer is held still too, so the stretch of a heavy atom's bond to one of its light atoms can be several times too low. The layer's copies are spectators, and whatever the equation names is added to them. Every structure has that same count, which stay whole on the slab but are arranged anew, and its energy is taken against the layer alone, as its own search arranged it, which needn't be the lowest way. What is added can squeeze the spectators into the rest of a small cell, which can cost more than on a wide face at this coverage. Only a metal atom that is added, bare or in a complex, may bond to spectators, and not if one of its ligands is their like. Any other bond to one counts as another species, and so as another step. Whether such a layer would form, or last at a process's temperature, isn't tested here.", "the_layer_alone_in_rev-vdW-DF2": {"copies_by_their_bonds": {"H to 2 Rh": 7, "H to 3 Rh": 5}}, "known_errors": ["Against 9 binding energies of H, O and small molecules on Ru, Rh and Ir, derived from measurements, the mean absolute error was 0.33 eV (29% of the mean size) in rev-vdW-DF2, 0.49 (43%) in r²SCAN+rVV10, 0.33 (29%) in optB88-vdW and 0.29 (25%) in RPBE. In rev-vdW-DF2, all of them were too strong. RPBE's error is mostly that of NH₃ and two alkanes, which it binds too weakly or not at all. In rev-vdW-DF2, 7 differences between them of over 0.2 eV (0.61 on average) were 25% off, and 100% had the right sign. So rev-vdW-DF2 missed our pass mark (0.2 eV and 25%, with differences under 50% off and 85% right in sign). Trends between faces are barely tested. No measured case had a halogen, a precursor or a large ligand, or was on Mo or a compound.", "In all 26 whole reactions that were checked against tabulated enthalpies (of metal halides, carbonyls and RuO₄), all four methods put the way from the gaseous precursor to the film too far uphill, by a mean 1.6 to 1.9 eV a molecule (47% to 57% of the mean size). Their spread doesn't show this error, and how it's shared among the steps is unknown.", "That check is of clean faces. Among spectators only two values were checked, water's binding among O on Ru and CO's barrier to burning among O on Rh (with 0.44 of a layer, against the measured 0.5), and the mean absolute error was 0.18 eV (20% of the mean size) in rev-vdW-DF2, 0.33 (37%) in r²SCAN+rVV10, 0.18 (21%) in optB88-vdW and 0.27 (30%) in RPBE. These are too few for a pass.", "A lower arrangement may exist. A fragment that is no step's reactant has seldom had such a start.", "Of 161 random states and tops on covered faces, a search twice as long from another seed found one lower by over 0.1 eV for 29 (18%), by 1.12 eV at most, and only a higher one for 25. It found one for 1 of the 2 that had none.", "In 14 random cases with no spin in the narrower cells, VASP's r²SCAN+rVV10 gave the saddles' heights over their two ends within 0.008 eV of this program's on average (1.0% of their mean size), and 0.04 eV at worst."], "search": "The learned potential PET-MAD relaxed 56 starts, and then 32 changes to the lowest. The starts brought the free molecule down onto the layer or into a hole in it, or took its poses from the clean face, so a lower form may lie behind a barrier. Some were set aside, as it broke up (4 starts). Another learned potential relaxed the lowest again. DFT relaxed 5 of the proposed structures.", "reaction": "RhCl(CO)2(g) → RhCl(CO)2*", "its_energy_eV": {"covered": {"rev-vdW-DF2": -3.78, "r²SCAN+rVV10": -4.23, "optB88-vdW": -3.7, "RPBE": -1.97, "range": "2.26 eV, 66% of their mean size (0.53 eV without RPBE)", "signs": "agree"}, "clean": {"rev-vdW-DF2": -4.38, "r²SCAN+rVV10": -4.92, "optB88-vdW": -4.29, "RPBE": -2.63}}, "rise_from_the_clean_face_eV": {"rev-vdW-DF2": 0.6, "r²SCAN+rVV10": 0.69, "optB88-vdW": 0.59, "RPBE": 0.67, "range": "0.10 eV, 16% of their mean size (0.10 eV without RPBE)", "signs": "agree"}, "in_rev-vdW-DF2": {"bonded": "Rh to 5 Rh; C to 2 Rh; Cl to 1 Rh", "bonded_on_the_clean_face": "Rh to 5 Rh; C to 1 Rh (×2); Cl to 3 Rh", "bonds_to_the_slab_Å": {"Rh1–Rh(s)": [2.69, 2.69, 2.7, 2.7, 2.74], "C2–Rh(s)": [2.06, 2.15], "Cl6–Rh(s)": [2.42]}, "own_bonds_Å": {"Rh1–C2": 2.13, "C2–O3": 1.18, "Rh1–C4": 1.87, "C4–O5": 1.15, "Rh1–Cl6": 2.42}, "bader_charge_e": -0.35, "bader_charges_e": {"Rh1": 0.37, "C2": 0.78, "O3": -1.05, "C4": 1.0, "O5": -1.09, "Cl6": -0.36}, "work_function_eV": {"the_layer_alone": 5.63, "with_it": 5.98}, "wavenumbers_cm-1": "48 69 75 100 116 126 137 176 199 234 265 305 354 411 445 454 1782 2006", "to_the_nearest_spectators_Å": ["Cl6–H(l) 2.76", "C2–H(l) 2.79", "C2–H(l) 2.85"], "structure_Å": "Rh1 0.00 0.00 0.84; C2 -1.15 -1.59 1.67; O3 -1.42 -1.89 2.78; C4 -0.61 1.23 2.10; O5 -1.03 1.97 2.88; Cl6 2.32 -0.19 1.51; Rh(s) -1.08 0.82 -1.49; Rh(s) 1.00 -0.89 -1.51; Rh(s) 1.36 1.66 -0.79; Rh(s) -0.36 -2.60 0.06; Rh(s) -2.43 -0.89 0.09; Rh(s) 3.38 -0.06 -0.65; H(l) 4.83 -0.57 0.43; H(l) -1.51 -4.06 0.42; H(l) -3.62 -2.27 0.43"}, "doubts": ["Some of these results are doubtful; see the notes after them."], "notes_on_the_results": {"doubts": ["In rev-vdW-DF2 2 of 5 starts of RhCl(CO)2* on the clean face didn't stay as they were. The lowest of those became Rh(CO)2* + Cl*, 0.30 eV below the given state, which may be short-lived.", "On PET-MAD 28 of 112 starts of RhCl(CO)2* on the clean face broke up, so it may split as it lands. Its state is only the lowest that stayed whole."]}, "run_times": ["a search for a fragment's layers with the learned potential PET-MAD (97 atoms): 1,829 s on 16 vCPUs (AMD EPYC).", "anneals by molecular dynamics, and relaxations with a learned potential, and not DFT (84 atoms): 124 s on one shared H100.", "relaxations with a learned potential, and not DFT, 2 runs (84 to 90 atoms): 1 to 2 s each on one shared H100.", "rev-vdW-DF2 relaxation of a slab in our DFT code, 9 runs (84 to 90 atoms): 59 to 715 s each on 16 vCPUs (AMD EPYC, Intel Xeon).", "rev-vdW-DF2 single point on a slab in our DFT code, with a search for lower electronic states, 8 runs (84 to 90 atoms): 26 to 1,322 s each on 16 vCPUs (AMD EPYC, Intel Xeon).", "a search for a fragment's poses with the learned potential PET-MAD (78 atoms): 1,270 s on 16 vCPUs (AMD EPYC).", "a search for a fragment's poses among spectators with the learned potential PET-MAD (90 atoms): 806 s on 16 vCPUs (Intel Xeon).", "r²SCAN+rVV10 single point on a slab in our DFT code, with a search for lower electronic states, 4 runs (84 to 90 atoms): 159 to 546 s each on 16 vCPUs (AMD EPYC, Intel Xeon).", "optB88-vdW single point on a slab in our DFT code, with a search for lower electronic states, 4 runs (84 to 90 atoms): 56 to 144 s each on 16 vCPUs (AMD EPYC, Intel Xeon).", "RPBE single point on a slab in our DFT code, with a search for lower electronic states, 4 runs (84 to 90 atoms): 67 to 123 s each on 16 vCPUs (AMD EPYC, Intel Xeon).", "rev-vdW-DF2 force constants of an adsorbate by finite differences in our DFT code (90 atoms): 591 s on 16 vCPUs (AMD EPYC).", "rev-vdW-DF2 relaxation with a molecule's height held in our DFT code, with the learned potential PET-MAD choosing the steps (90 atoms): 1,004 s on 16 vCPUs (Intel Xeon)."]}